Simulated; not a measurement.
{"formula": "CaCl2·4H2O", "space_group": "P2_1/c", "property": "orbital make-up of the electronic states", "method": {"name": "r²SCAN+rVV10, with Löwdin's projections of the states", "program": "our DFT code", "known_error": "In our tests on 61 crystals, our DFT code and VASP agreed within 0.05 eV on a centre and 1 point on a share nine times in ten, but another choice of orbitals often changes a share by 10 to 60% of itself, and typically moves a centre by 0.1 eV, or by 0.3 for an early metal's d and 0.7 for a metal's p."}, "notes": ["Our DFT code projects the states on free atoms' orbitals, made orthogonal by Löwdin's method, and our own script averages over energy, so counts and shares are approximate.", "A shell's centre is the mean energy of the middle 80% of its filled states, over all its element's atoms, and its marks are the means around their 10% and 90% points. Its count includes its share of the bonds, so a formally empty shell has one too.", "What a shell has below the lowest energy that is counted, as in the 2s bands of N, O and F, is left out, so its count can be short.", "Energies are from the valence-band top, and states are counted down to −12 eV. A shell may have gaps between its marks, so its centre is a mean and needn't be a level. Weight in a distant band can pull a mark far out, and the centre too.", "The shares of the highest filled and the lowest empty state are means over any states that are degenerate with them. Those within 0.3 eV can differ, since a flatter band nearby can outweigh that state.", "The empty d shell of Ca is projected on for the shares, and not for the counts.", "The d shell of Ca is wide enough to take in part of the neighbours' states, so its weight in the filled states can be too high.", "The remaining notes are on the crystal's structure and ground state.", "Another structure of this formula may hold other molecules, as an isomer does, and then isn't a form of the same compound.", "In a crystal of molecules, the gap in r²SCAN+rVV10 was typically 35 to 45% narrower than by G₀W₀ in our tests."], "caution": "Some of these results are doubtful; see the notes after them.", "structure": {"cell": {"a": 6.109, "b": 7.245, "c": 8.765, "beta": 110.63}, "sites": [["Ca", "2a", 0, 0, 0], ["O", "4e", -0.0027, -0.0017, 0.7337], ["O", "4e", 0.2844, 0.2292, 0.0725], ["H", "4e", 0.1092, 0.564, 0.8602], ["H", "4e", 0.1082, 0.5623, 0.1929], ["H", "4e", 0.3902, 0.2385, 0.1854], ["H", "4e", 0.3844, 0.2547, 0.0096], ["Cl", "4e", 0.3244, 0.7219, 0.0802]], "relaxed_in": "r²SCAN+rVV10", "starting_structure": "a calculated one from the Materials Project"}, "values": {"filled_shells": {"O 2p": {"electrons_per_atom": 5.1, "centre_eV": -3.2, "lower_mark_eV": -6.6, "upper_mark_eV": -0.6}, "H 1s": {"electrons_per_atom": 0.4, "centre_eV": -6.05, "lower_mark_eV": -6.7, "upper_mark_eV": -3.0}, "Cl 3p": {"electrons_per_atom": 5.7, "centre_eV": -0.48, "lower_mark_eV": -1.4, "upper_mark_eV": -0.2}}, "shares_within_0.3_eV_of_the_valence_band_top_percent": {"Cl 3p": 77, "O 2p": 21, "Ca 3d": 1, "H 1s": 1, "the rest": 1}, "shares_within_0.3_eV_of_the_conduction_band_bottom_percent": {"H 1s": 34, "O 2p": 2, "Cl 3p": 1, "the rest": 63}, "shares_of_the_highest_filled_state_percent": {"Cl 3p": 58, "O 2p": 41, "the rest": 1}, "shares_of_the_lowest_empty_state_percent": {"H 1s": 33, "O 2p": 1, "the rest": 66}}, "ground_state": {"method": "r²SCAN+rVV10", "program": "our DFT code", "energy_above_hull_meV_per_atom": 19, "magnetic_order": "none"}, "notes_on_the_results": {"notes": ["The rest of the states lies in shells that aren't named, such as most elements' outer s, or in no orbital, as between the atoms. At the conduction-band bottom it is so large that the named shells are a poor description. Most metals' empty p shells aren't projected on, so their neighbours' counts and shares take in part of that weight.", "The remaining notes are on the crystal's structure and ground state.", "The crystal lies 19 meV per atom above another structure of this formula, one from the Materials Project in space group P-1."]}, "run_times": {"this_property": ["Our DFT code, r²SCAN+rVV10 single point with density of states, 2 runs (30 atoms, 60 k-points, 560-point k-mesh for the density of states): 41 to 49 s each on 16 vCPUs (AMD EPYC).", "Of these, the runs added for the analysis of the shells (methods run: r²SCAN+rVV10) used 11 vCPU-minutes.", "Of these, the runs added for the analysis of the band edges (methods run: r²SCAN+rVV10) used 13 vCPU-minutes.", "A calculation may also rest on runs that weren't added for it."]}}